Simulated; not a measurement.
{"formula": "BaRuInP", "space_group": "P4/nmm", "property": "relaxed structure and formation energy", "method": {"name": "r²SCAN+rVV10", "program": "dft"}, "notes": ["A learned potential took the relaxation's first steps, and DFT finished it. No distortion of lower symmetry was looked for, except any that an order of spins or orbitals brings, so the crystal may be unstable against one.", "The hull is built from a list of measured and predicted phases of these elements, in the same method. Most of those were relaxed by a learned potential and then loosely by DFT, which in a few left the potential's cell as it was.", "In our tests the cohesive energies of 22 transition metals missed by 0.4 eV per atom on average, and a compound carries its elements' errors in proportion.", "The states at the Fermi level are averaged over about 0.1 eV.", "The formation energy is relative to bcc Ba, hcp Ru, fcc In and black P (measured enthalpies usually start from red P or else from white P, which lies higher).", "Our list of phases has no other structure of this formula, so none was compared."], "structure": {"origin_choice": 2, "cell": {"a": 4.091, "c": 12.107}, "sites": [["Ba", "2c", 0.25, 0.25, 0.2333], ["Ru", "2a", 0.75, 0.25, 0], ["In", "2b", 0.75, 0.25, 0.5], ["P", "2c", 0.25, 0.25, 0.9068]], "relaxed_in": "r²SCAN+rVV10", "before_relaxation": {"source": "a calculated one from the Alexandria database", "space_group": "P4/nmm", "origin_choice": 2, "cell": {"a": 4.136, "c": 12.225}, "sites": [["Ba", "2c", 0.25, 0.25, 0.2317], ["Ru", "2a", 0.75, 0.25, 0], ["In", "2b", 0.75, 0.25, 0.5], ["P", "2c", 0.25, 0.25, 0.9069]]}}, "values": {"formation_energy_eV_per_atom": -0.806, "energy_above_hull_meV_per_atom": 116, "cohesive_energy_eV_per_atom": 4.58, "band_gap_eV": 0.0, "states_at_fermi_level_per_eV_per_atom": 0.26, "unenhanced_sommerfeld_coefficient_mJ_per_K2_per_mol_of_atoms": 0.62, "density_g_per_cm3": 6.3, "volume_Å3_per_atom": 25.33, "magnetic_order": "none", "dimensions_of_bonding": 3, "is_polar": false, "nearest_neighbours_Å": {"Ru–P": 2.34, "In–In": 2.89, "Ba–P": 3.35}, "neighbours": {"Ba": "4 P at 3.35 Å [BaP₄, all to one side, with angles of 75 and 119°; 1 more P at 3.95 Å]", "Ru": "4 P at 2.34 Å and 4 Ru at 2.89 Å [RuP₄ tetrahedron, angles 103 to 122°]", "In": "4 In at 2.89 Å [square]", "P": "4 Ru at 2.34 Å and 4 Ba at 3.35 Å [PRu₄Ba₄ square antiprism]"}, "shortest_distances_of_other_pairs_Å": {"Ba–Ru": 3.49, "Ba–In": 3.82}, "lowest_mixture_of_other_formulas": [{"formula": "BaRu2P2", "space_group": "I4/mmm", "share_of_atoms": 0.625, "formation_energy_eV_per_atom": -1.077, "structure_is_from": "the Materials Project"}, {"formula": "BaIn2", "space_group": "Imma", "share_of_atoms": 0.375, "formation_energy_eV_per_atom": -0.664, "structure_is_from": "the Materials Project"}], "energy_above_that_mixture_meV_per_atom": 116}, "notes_on_the_results": {"notes": ["Through its 4 P, Ba shares edges with 4 Ba and 4 Ru, and corners with 4 Ba (Ba–P–Ba 119°) and 8 Ru. Through its 4 P, Ru shares edges with 4 Ba and 4 Ru, and corners with 8 Ba and 4 Ru (Ru–P–Ru 122°). That count leaves out In.", "The strongest bonds, judged by their lengths, form a three-dimensional network only if contacts that aren't among the listed neighbours are counted too, of which the shortest is Ba–In at 3.82 Å.", "No moments survive from a start with parallel spins.", "Its electrons could fill whole bands, but these overlap the next by at least 1.65 eV."], "on_the_method": {"known_error": "On compounds with a large volume per atom in our tests, it missed measured formation enthalpies by 0.06 eV per atom and volumes by 1.7% on average. Its competing phases and elements may have used any of our builds. Put on one zero, their energies agreed within 0.13 meV per atom in nine of ten, but about one magnetic run in fifty ended in another state."}}, "run_times": {"relaxation_and_ground_state": ["The learned potential PET-MAD, first guess at the structure, which DFT may not use (8 atoms): 10 s on 4 vCPUs (Intel Xeon).", "r²SCAN+rVV10 single point, 4 runs (8 atoms): from 7 s (144 k-points, light settings) to 12 s (144 k-points, spin-polarised, light settings) on 4 vCPUs (AMD EPYC), summing to 40 s.", "r²SCAN+rVV10 relaxation (8 atoms, 243 k-points, 6 steps): 9 s on 16 vCPUs (AMD EPYC).", "r²SCAN+rVV10 single point with band energies (8 atoms, 256 k-points, bands at 130 k-points): 10 s on 16 vCPUs (AMD EPYC).", "Together these used 8.4 vCPU-minutes."]}}